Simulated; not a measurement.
{"material": "amorphous SiO₂/largely crystalline HfO₂ with an oxide layer of 50% Lu and 50% Sr", "family": "dipole layers between amorphous silica and largely crystalline hafnia", "design": {"dopant": "Sr", "codopant": "Lu", "share": 50}, "added_cations_1e14_per_cm2": {"Lu": 3.63, "Sr": 3.63}, "method": "Learned potentials made this structure. NEP89 quenched the two films, and PET-MAD relaxed them, and then, with every mass set to 25 u, melted the middle of the stack at 5000 K, held it at 3200 K for 4.5 ps, cooled it to 1400 K in 9 ps and then to 100 K, and relaxed it. r²SCAN at 500 eV (PAW, Γ point, dipole correction) then relaxed it for up to 12 steps, towards 0.12 eV/Å. Atoms tagged 0 stayed where the potentials put them, and those tagged 2 moved as one body. The undoped stacks' and crystalline oxides' values were calculated beforehand in the DFT code, with the same PAW files. A threshold shift is the vacuum step of a blank, which is the same stack with a layer of HfO₂, less this stack's.", "check_against_measurements": "This method missed its check: for six elements, differences between mean shifts were 0.32 V off, where 0.25 was allowed and predicting no change gives 0.44. That supports a large change's direction, and not its size. The other quantities are unchecked. No measured shift was compared for Lu. Measured with Sr alone, in other stacks: the most negative of five caps of unknown dose (Kirsch et al., Applied Physics Letters, 2008), whose shifts were 0.25 to 0.6 V in size (Sivasubramani et al., VLSI Symposium 2007).", "limits": "There is no silicon channel, gate metal or fixed charge, and the layer was put at the interface by hand. The potentials have no explicit long-range electrostatics. PET-MAD's energies favour large dipoles more than r²SCAN's do, so it probably exaggerates differences between layers. The slab's free faces can set its gap. The melt's height is fixed by an assumed volume for each oxide, which the added thickness mostly repeats.", "note": "This is one small glass. Its step scatters from glass to glass by 0.6 to 1.2 V, depending on the layer, so only the mean of many is a prediction. A state's shares are as the DFT code divides it among the atoms, and another division would give other shares.", "zero_of_the_shifts": "The blank only adds HfO₂ to HfO₂, which should shift nothing, yet its vacuum step lies 0.26 ± 0.05 V from that of the stack with no layer, for an unknown cause. So the zero of these shifts is unsure by about that much, and those from the blank were mostly more negative than the measured ones.", "threshold_shift_of_all_cells_V": {"mean": -0.801, "standard_error": 0.08, "cells": 128, "mean_from_the_stack_with_no_layer": -0.537}, "r2SCAN": {"vacuum_step_hafnia_less_silica_eV": 0.006, "slab_gap_eV": 3.87, "highest_filled_state_shares": {"O": 0.95, "Si": 0.0, "Hf": 0.04, "Sr": 0.0, "Lu": 0.0}, "lowest_empty_state_shares": {"O": 0.64, "Si": 0.09, "Hf": 0.16, "Sr": 0.05, "Lu": 0.05}, "threshold_shift_V": -1.375, "largest_force_left_eV_per_angstrom": 0.046, "dopants": {"Lu": {"effective_coordination_number": 4.41, "oxygen_bond_angstrom": 2.135, "share_of_its_oxygens_on_Si": 0.39, "share_of_its_oxygens_on_Hf": 0.61}, "Sr": {"effective_coordination_number": 5.55, "oxygen_bond_angstrom": 2.549, "share_of_its_oxygens_on_Si": 0.43, "share_of_its_oxygens_on_Hf": 0.61}}, "Si_O_Si_bridges": 42, "oxygens_on_one_Si": 12, "O_O_bonds": 0}, "structure_from_the_learned_potentials": {"cell_angstrom": [10.5, 10.5, 29.0], "elements": "O O Si O O O O Si Si O O Si O O O Si O O Si Si Si O O Si O O O Si O O Si Si O O O O O Si Si O O O Si Si O O Si O O Si O O O O O O O O O Si O Si Si O O O O Si Si O O Si Hf O O O Hf Hf O O O Hf O Hf O Hf Hf O O Hf Hf O O O O Hf O O O O Hf Hf O Hf Hf O O O O O O O O O Hf Hf Hf Hf O O O O O Hf O O Hf O O O O Hf O O O Hf Hf O O O Hf O O O O O O O Sr O O O O Sr Lu Lu Lu Sr Lu O Sr O", "tags": "100010111010110001101101111100110011101101010001000101011110010100001000112212121111212222222122211212122112112211121222122111111112122211221221111111111111111111", "positions_angstrom": [[9.618, 0.951, 11.286], [0.514, 7.755, 8.001], [7.578, 5.099, 6.04], [5.448, 2.96, 7.394], [10.365, 8.98, 11.453], [6.96, 9.418, 5.822], [9.839, 5.935, 9.707], [0.593, 1.501, 15.473], [2.673, 0.525, 9.479], [1.35, 4.02, 5.455], [4.309, 6.884, 13.924], [0.034, 3.964, 6.44], [1.274, 1.318, 9.793], [4.242, 7.568, 11.372], [3.249, 5.728, 5.686], [6.077, 6.374, 8.293], [7.47, 6.648, 5.466], [9.843, 3.214, 10.0], [10.17, 1.62, 9.893], [3.808, 7.034, 6.45], [4.622, 0.956, 11.659], [5.12, 0.583, 13.12], [5.039, 7.69, 5.621], [7.448, 8.494, 13.48], [0.795, 4.825, 11.539], [8.006, 9.722, 10.162], [5.933, 0.924, 10.65], [4.536, 3.882, 11.211], [6.71, 7.757, 7.726], [0.316, 5.029, 7.631], [6.57, 10.298, 9.666], [3.473, 7.649, 12.788], [4.504, 6.445, 7.824], [2.979, 3.756, 7.526], [0.344, 8.842, 14.363], [3.326, 0.108, 10.942], [8.804, 4.928, 11.935], [4.164, 3.02, 8.351], [9.843, 4.678, 10.759], [5.444, 5.718, 16.567], [4.05, 3.232, 5.203], [1.923, 6.149, 9.557], [5.555, 2.891, 5.787], [9.071, 9.884, 11.354], [9.461, 0.794, 8.634], [3.743, 1.508, 8.759], [9.966, 0.881, 7.104], [5.625, 9.008, 9.882], [0.534, 10.145, 6.792], [2.902, 4.169, 5.935], [2.411, 9.718, 8.531], [6.188, 6.445, 9.919], [6.595, 4.036, 5.275], [3.971, 2.438, 11.653], [0.008, 2.388, 6.827], [8.226, 9.77, 12.772], [5.85, 4.263, 11.983], [3.378, 4.946, 11.529], [2.046, 6.959, 12.229], [0.559, 6.25, 8.642], [9.084, 4.483, 5.874], [5.726, 7.715, 10.826], [1.488, 8.949, 7.445], [4.66, 3.887, 9.597], [8.576, 0.774, 6.294], [6.12, 1.372, 5.612], [6.996, 5.216, 7.575], [7.029, 0.372, 6.548], [2.078, 5.733, 11.119], [2.605, 8.134, 6.559], [6.599, 0.377, 8.173], [6.583, 7.89, 6.102], [8.902, 3.94, 15.903], [3.251, 8.741, 16.212], [6.387, 5.446, 23.789], [1.468, 0.198, 21.983], [4.783, 3.819, 16.539], [2.579, 8.945, 22.265], [5.724, 2.05, 16.226], [9.245, 3.696, 21.785], [9.577, 2.033, 15.165], [1.722, 2.167, 18.337], [5.224, 5.996, 19.474], [6.966, 1.869, 18.176], [3.945, 1.948, 23.754], [6.683, 9.374, 18.88], [10.493, 0.194, 23.37], [3.998, 0.198, 21.789], [9.194, 1.947, 23.745], [2.582, 1.947, 22.274], [7.829, 5.445, 22.261], [9.192, 5.45, 23.741], [6.389, 8.941, 23.79], [2.928, 2.009, 20.089], [1.136, 1.946, 23.797], [5.244, 0.192, 23.374], [3.996, 3.695, 21.79], [2.44, 8.949, 20.101], [5.927, 3.74, 18.309], [6.715, 3.693, 21.982], [9.435, 3.47, 19.586], [5.242, 7.192, 23.368], [1.47, 1.061, 14.169], [5.243, 3.694, 23.375], [7.831, 1.944, 22.267], [8.548, 3.104, 17.697], [8.228, 5.709, 16.728], [1.466, 3.696, 21.984], [5.594, 0.753, 19.173], [2.728, 5.412, 20.222], [9.243, 7.194, 21.778], [6.715, 0.194, 21.98], [0.573, 4.15, 18.37], [7.464, 3.9, 14.562], [1.144, 8.758, 16.14], [10.49, 3.695, 23.373], [3.533, 7.136, 19.567], [2.579, 5.447, 22.268], [1.135, 5.448, 23.791], [9.247, 0.199, 21.782], [7.905, 2.132, 19.996], [3.993, 7.193, 21.784], [6.388, 1.942, 23.794], [3.738, 0.052, 19.62], [8.006, 9.031, 20.177], [4.788, 8.785, 19.214], [6.883, 5.702, 18.338], [6.873, 9.123, 14.835], [0.055, 4.82, 15.406], [2.858, 6.428, 17.783], [0.129, 1.752, 19.41], [10.49, 7.195, 23.365], [6.96, 7.7, 17.841], [1.462, 7.196, 21.973], [3.946, 8.943, 23.74], [7.829, 8.944, 22.26], [3.765, 6.831, 15.888], [1.691, 6.743, 15.585], [6.713, 7.195, 21.972], [1.137, 8.942, 23.79], [1.606, 4.892, 16.717], [9.194, 8.946, 23.735], [3.944, 5.448, 23.745], [7.652, 0.07, 17.586], [6.665, 7.74, 12.194], [3.048, 9.1, 13.3], [1.416, 2.678, 16.303], [0.646, 0.252, 16.525], [0.11, 6.446, 13.603], [8.146, 5.129, 19.788], [3.261, 3.597, 17.862], [8.275, 7.178, 14.026], [10.13, 8.233, 17.263], [3.923, 0.284, 15.221], [7.144, 5.336, 13.077], [8.322, 7.827, 16.265], [4.241, 4.006, 19.753], [10.24, 9.815, 19.65], [1.241, 9.959, 12.814], [2.866, 0.561, 17.94], [7.28, 1.262, 14.267], [3.28, 4.694, 15.52]]}, "structure_after_r2SCAN": {"cell_angstrom": [10.5, 10.5, 29.0], "elements": "O O Si O O O O Si Si O O Si O O O Si O O Si Si Si O O Si O O O Si O O Si Si O O O O O Si Si O O O Si Si O O Si O O Si O O O O O O O O O Si O Si Si O O O O Si Si O O Si Hf O O O Hf Hf O O O Hf O Hf O Hf Hf O O Hf Hf O O O O Hf O O O O Hf Hf O Hf Hf O O O O O O O O O Hf Hf Hf Hf O O O O O Hf O O Hf O O O O Hf O O O Hf Hf O O O Hf O O O O O O O Sr O O O O Sr Lu Lu Lu Sr Lu O Sr O", "tags": "100010111010110001101101111100110011101101010001000101011110010100001000112212121111212222222122211212122112112211121222122111111112122211221221111111111111111111", "positions_angstrom": [[9.566, 0.897, 11.258], [0.514, 7.755, 8.001], [7.578, 5.099, 6.04], [5.448, 2.96, 7.394], [10.355, 8.916, 11.228], [6.96, 9.418, 5.822], [9.817, 5.917, 9.682], [0.396, 1.202, 15.334], [2.658, 0.527, 9.476], [1.35, 4.02, 5.455], [4.192, 6.636, 13.911], [0.034, 3.964, 6.44], [1.264, 1.329, 9.774], [4.219, 7.429, 11.36], [3.249, 5.728, 5.686], [6.077, 6.374, 8.293], [7.47, 6.648, 5.466], [9.799, 3.178, 9.951], [10.155, 1.593, 9.902], [3.808, 7.034, 6.45], [4.567, 0.882, 11.657], [5.014, 0.476, 13.116], [5.039, 7.69, 5.621], [7.478, 8.332, 13.422], [0.74, 4.761, 11.484], [7.954, 9.671, 10.124], [5.889, 0.86, 10.657], [4.472, 3.824, 11.212], [6.71, 7.757, 7.726], [0.316, 5.029, 7.631], [6.518, 10.249, 9.656], [3.451, 7.493, 12.782], [4.504, 6.445, 7.824], [2.979, 3.756, 7.526], [0.324, 8.508, 14.263], [3.29, 0.053, 10.916], [8.744, 4.84, 11.887], [4.164, 3.02, 8.351], [9.788, 4.636, 10.709], [5.203, 5.316, 16.498], [4.05, 3.232, 5.203], [1.916, 6.129, 9.547], [5.555, 2.891, 5.787], [9.059, 9.816, 11.277], [9.461, 0.794, 8.634], [3.743, 1.508, 8.759], [9.966, 0.881, 7.104], [5.569, 8.953, 9.871], [0.534, 10.145, 6.792], [2.902, 4.169, 5.935], [2.411, 9.718, 8.531], [6.192, 6.403, 9.901], [6.595, 4.036, 5.275], [3.932, 2.371, 11.634], [0.008, 2.388, 6.827], [8.293, 9.597, 12.733], [5.778, 4.222, 11.974], [3.291, 4.854, 11.533], [1.977, 6.898, 12.212], [0.559, 6.25, 8.642], [9.084, 4.483, 5.874], [5.693, 7.651, 10.813], [1.488, 8.949, 7.445], [4.635, 3.88, 9.602], [8.576, 0.774, 6.294], [6.12, 1.372, 5.612], [6.996, 5.216, 7.575], [7.029, 0.372, 6.548], [2.025, 5.677, 11.102], [2.605, 8.134, 6.559], [6.599, 0.377, 8.173], [6.583, 7.89, 6.102], [8.718, 3.63, 15.912], [3.07, 8.398, 16.158], [6.007, 4.988, 23.715], [1.088, -0.26, 21.909], [4.499, 3.439, 16.482], [2.199, 8.487, 22.19], [5.46, 1.687, 16.145], [8.865, 3.238, 21.71], [9.392, 1.766, 15.071], [1.404, 1.761, 18.265], [4.924, 5.586, 19.412], [6.655, 1.452, 18.103], [3.565, 1.49, 23.679], [6.333, 8.974, 18.812], [10.113, -0.263, 23.296], [3.618, -0.259, 21.715], [8.814, 1.49, 23.67], [2.202, 1.49, 22.199], [7.449, 4.987, 22.187], [8.812, 4.993, 23.666], [6.008, 8.483, 23.715], [2.578, 1.578, 20.005], [0.756, 1.488, 23.723], [4.864, -0.266, 23.3], [3.616, 3.237, 21.715], [2.088, 8.508, 20.023], [5.632, 3.343, 18.236], [6.334, 3.236, 21.908], [9.099, 3.038, 19.52], [4.862, 6.735, 23.293], [1.282, 0.803, 14.027], [4.863, 3.236, 23.3], [7.451, 1.487, 22.192], [8.223, 2.697, 17.625], [7.998, 5.393, 16.697], [1.085, 3.238, 21.909], [5.224, 0.352, 19.045], [2.405, 4.966, 20.142], [8.863, 6.737, 21.704], [6.335, -0.264, 21.905], [0.221, 3.734, 18.252], [7.351, 3.608, 14.506], [0.971, 8.447, 16.105], [10.11, 3.238, 23.298], [3.224, 6.707, 19.544], [2.199, 4.99, 22.193], [0.755, 4.99, 23.717], [8.867, -0.258, 21.708], [7.566, 1.696, 19.915], [3.613, 6.735, 21.709], [6.008, 1.484, 23.719], [3.388, -0.382, 19.556], [7.644, 8.586, 20.096], [4.462, 8.371, 19.205], [6.577, 5.316, 18.271], [6.848, 8.934, 14.761], [-0.145, 4.502, 15.365], [2.617, 6.035, 17.726], [-0.204, 1.333, 19.316], [10.11, 6.737, 23.29], [6.61, 7.322, 17.744], [1.082, 6.738, 21.898], [3.565, 8.486, 23.665], [7.449, 8.487, 22.185], [3.544, 6.474, 15.851], [1.497, 6.423, 15.552], [6.333, 6.737, 21.898], [0.757, 8.485, 23.715], [1.381, 4.53, 16.697], [8.814, 8.488, 23.66], [3.563, 4.99, 23.67], [7.346, -0.348, 17.524], [6.639, 7.673, 12.153], [3.091, 8.96, 13.28], [1.234, 2.317, 16.214], [0.389, -0.085, 16.331], [0.051, 6.12, 13.611], [7.818, 4.699, 19.718], [2.965, 3.212, 17.802], [8.226, 6.976, 13.984], [9.92, 7.905, 17.195], [3.725, -0.001, 15.187], [7.116, 5.144, 13.131], [8.082, 7.537, 16.263], [3.952, 3.582, 19.698], [9.904, 9.383, 19.606], [1.197, 9.65, 12.746], [2.473, 0.098, 17.882], [7.138, 0.993, 14.28], [3.033, 4.359, 15.455]]}, "run_times": ["melt and quench of 2 cells with the learned potential PET-MAD, 64 runs (162 atoms): 1,963 to 6,374 s each on 4 vCPUs (AMD EPYC, Intel Xeon).", "r²SCAN relaxation, 128 runs (162 atoms): 132 to 959 s each on 16 vCPUs (AMD EPYC, Intel Xeon).", "HSE06 single point, 4 runs (162 atoms): 443 to 1,154 s each on 16 vCPUs (AMD EPYC, Intel Xeon)."]}